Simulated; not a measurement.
{"formula": "PtTeBr2", "space_group": "P-1", "property": "spin–orbit splittings at the band edges", "method": {"name": "r²SCAN with spin–orbit coupling", "program": "dft", "known_error": "In our tests on 11 semiconductors with no atom heavier than tellurium, r²SCAN's split-off energies were typically 5% under the measured ones (in Carrier and Wei, arXiv:cond-mat/0403409), while its gaps are usually too narrow, and its spin splittings have had only one test against measurement (Sakano et al., arXiv:1205.3005)."}, "notes": ["The bands, and so the gap, were made self-consistent with spin–orbit coupling, with no atom moved.", "The crystal has an inversion, which with time reversal keeps every level twofold, so no band's spins are split.", "Coordinates of k are in the reciprocal axes of the conventional cell."], "caution": "The crystal's structure or ground state is in some doubt; see the notes after the results.", "structure": {"cell": {"a": 4.01, "b": 6.893, "c": 8.192, "alpha": 72.47, "beta": 84.85, "gamma": 84.32}, "sites": [["Pt", "2i", 0.2262, 0.2445, 0.4967], ["Te", "2i", 0.3099, 0.9891, 0.3215], ["Br", "2i", 0.1777, 0.4796, 0.6891], ["Br", "2i", 0.3057, 0.7855, 0.9368]], "relaxed_in": "r²SCAN+rVV10", "starting_structure": "a calculated one from the Open Quantum Materials Database"}, "values": {"r²SCAN_gap_without_the_coupling_eV": 0.85, "r²SCAN_gap_with_the_coupling_eV": 0.8, "valence_top_at": "Γ", "conduction_bottom_at": "zone-boundary point k = (0.5, 0, 0)", "valence_spin_splitting_meV": 0, "valence_spin_splitting_coefficient_α_eV_Å": 0, "conduction_spin_splitting_meV": 0, "conduction_spin_splitting_coefficient_α_eV_Å": 0}, "ground_state": {"method": "r²SCAN+rVV10", "program": "dft", "energy_above_hull_meV_per_atom": 3, "magnetic_order": "none"}, "notes_on_the_results": {"notes": ["Without the coupling, neither edge is a threefold level that lies clear of the other bands, so no split-off energy is given.", "The remaining notes are on the crystal's structure and ground state.", "In our tests on compounds of Rh, Ir, Pd, Pt or Au with oxygen or a halogen, so narrow a gap in r²SCAN+rVV10 was typically 45 to 65% narrower than HSE06's, which may itself be too wide."]}, "run_times": {"this_property": ["r²SCAN single point (8 atoms, 54 k-points): 8 s on 4 vCPUs (Intel Xeon).", "r²SCAN single point (8 atoms, 192 k-points): 5 s on 16 vCPUs (AMD EPYC).", "r²SCAN single point with band energies (8 atoms, 112 k-points, bands at 322 k-points): 10 s on 16 vCPUs (AMD EPYC).", "r²SCAN single point with band energies (8 atoms, 112 k-points, bands at 30 k-points): 15 s on 4 vCPUs (Intel Xeon).", "r²SCAN+SOC single point with band energies (8 atoms, 72 k-points, with a search for the band edges over many further k-points): 23 s on 16 vCPUs (Intel Xeon).", "Together these used 12 vCPU-minutes."]}}